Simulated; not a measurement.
{"formula": "GdMoN3", "space_group": "C2/c", "property": "lattice thermal conductivity", "of": {"temperature_K": 300}, "method": {"name": "the phonons' Boltzmann equation with three-phonon, four-phonon and isotope scattering but none by spins, and wave-like tunnelling between branches, on forces from r²SCAN", "program": "The DFT code, phono3py 4.13 and FourPhonon 1.3, with our own scripts for the force constants", "known_error": "In our test of r²SCAN near 300 K on 44 crystals that are bonded in three dimensions, it lay typically 13% above single crystals' measured values and 50% above polycrystals', and one in ten was off by a factor of 2. None of those was a metal or a magnet, or held hydrogen."}, "notes": ["The crystal is taken as perfectly ordered, and any mixing of its elements on one kind of site, as in a solid solution, would usually lower the conductivity, and greatly if their masses differ widely.", "The conductivity is a mean over directions, for the perfect lattice as it is at 0 K, whether or not that survives to this temperature.", "The force constants were fitted to the forces in 70 randomly displaced supercells, with Born charges found by perturbation theory with PBEsol+U, on the crystal as relaxed in that, with a U of 4.38 eV on Mo.", "The forces are those of the ferrimagnetic state that was calculated, at 0 K. Heat that the spins carry is left out, and so is their scattering of phonons. That scattering would lower the lattice's part, above all where the spins are disordered. In our test at 300 K, MnF₂, MnO and MnTe, and NiO and Fe₂O₃ with a U, came out at 0.7 to 1.4 times their measured conductivities, but Cr₂O₃ at 3.4 times.", "The strongest bonds set the cubic forces' share, which says little of a loosely held atom.", "The carriers' medians are weighted by the heat that each mode carries, and that of the free path needn't be the product of the other two. These medians follow whichever modes still carry the heat, so more scattering can raise them.", "The carriers' speed along a direction is only its part that way, and the figures that name no direction are of the mean.", "Branches are counted from the lowest at each wavevector.", "The phonons' mesh has 350 wavevectors, and a listed mode's share of the heat is that of all its equivalent wavevectors together. The modes nearest Γ also stand for the longer waves that the mesh misses, so their shares, and those of the lowest frequencies, depend on the mesh.", "Tunnelling between branches is in the conductivity, and is left out of the shares of the heat and of the medians.", "An element's sites are numbered in the order in which the structure lists them.", "The heat capacity and the diffusivity too are the vibrations' alone.", "Wavevectors q are in the reciprocal axes of the conventional cell.", "The remaining notes are on the crystal's structure and ground state.", "The gap in r²SCAN is typically 20 to 30% too narrow, by our tests.", "r²SCAN can choose the wrong magnetic order, or give one to a crystal that really has none."], "structure": {"cell": {"a": 10.86, "b": 9.468, "c": 6.19, "beta": 109.45}, "sites": [["Gd", "4e", 0, 0.0885, 0.25], ["Gd", "4e", 0, 0.691, 0.25], ["Mo", "8f", 0.2095, 0.4075, 0.2436], ["N", "8f", 0.112, 0.1128, 0.652], ["N", "8f", 0.1351, 0.2439, 0.1452], ["N", "8f", 0.1424, 0.4841, 0.4728]], "relaxed_in": "r²SCAN", "starting_structure": "a guess, made by putting other elements into another crystal's structure, and relaxing or resizing it with learned potentials"}, "values": {"conductivity_W_per_m_K": 4.8, "conductivity_by_axis_W_per_m_K": {"a": 4.3, "b": 3.3, "c": 6.4}, "principal_conductivities_W_per_m_K": [3.3, 4.3, 6.9], "isotopically_pure_conductivity_W_per_m_K": 4.9, "conductivity_in_100_nm_grains_W_per_m_K": 3.3, "conductivity_by_axis_within_one_100_nm_grain_W_per_m_K": {"a": 3.0, "b": 2.3, "c": 4.7}, "frequency_below_which_heat_is_carried_in_100_nm_grains_cm-1": {"50%": 63, "90%": 210}, "percent_of_heat_by_the_lowest_three_branches_in_100_nm_grains": 56, "lattice_thermal_diffusivity_mm2_per_s": 2.3, "isochoric_heat_capacity_MJ_per_m3_K": 2.06, "heat_carriers": {"median_free_path_nm": 32, "median_speed_km_per_s": 2.5, "median_lifetime_ps": 12, "percent_of_heat_capacity_that_carries_half_the_heat": 1.0}, "heat_carriers_along_the_best_direction": {"median_speed_km_per_s": 2.0, "median_lifetime_ps": 14, "percent_of_heat_capacity_that_carries_half_the_heat": 0.59}, "heat_carriers_along_the_worst_direction": {"median_speed_km_per_s": 1.8, "median_lifetime_ps": 13, "percent_of_heat_capacity_that_carries_half_the_heat": 0.41}, "frequency_below_which_heat_is_carried_cm-1": {"50%": 48, "90%": 155}, "percent_of_heat_by_frequency_cm-1": {"0 to 50": 54, "50 to 100": 27, "100 to 150": 9, "150 to 200": 3, "200 to 250": 2, "250 to 300": 1, "over 300": 4}, "percent_of_heat_by_branch": {"1": 22, "2": 24, "3": 22, "4": 4, "5": 2, "6": 4, "7 to 60": 22}, "modes_that_carry_the_most_heat": [{"branch": 3, "at": "q = (1/5, 0, 0)", "equivalent_wavevectors": 2, "frequency_cm-1": 34, "speed_km_per_s": 5.4, "lifetime_ps": 54, "percent_of_heat": 4.3}, {"branch": 1, "at": "q = (1/5, 0, 0)", "equivalent_wavevectors": 2, "frequency_cm-1": 16, "speed_km_per_s": 3.4, "lifetime_ps": 100, "percent_of_heat": 3.2}, {"branch": 3, "at": "q = (1/5, 0, −1/7)", "equivalent_wavevectors": 2, "frequency_cm-1": 29, "speed_km_per_s": 5.2, "lifetime_ps": 30, "percent_of_heat": 2.8}, {"branch": 2, "at": "q = (1/5, 1/5, −1/7)", "equivalent_wavevectors": 4, "frequency_cm-1": 33, "speed_km_per_s": 3.8, "lifetime_ps": 33, "percent_of_heat": 2.6}, {"branch": 3, "at": "q = (0, 1/5, 0)", "equivalent_wavevectors": 2, "frequency_cm-1": 27, "speed_km_per_s": 3.8, "lifetime_ps": 49, "percent_of_heat": 2.2}, {"branch": 3, "at": "q = (0, 0, 1/7)", "equivalent_wavevectors": 2, "frequency_cm-1": 48, "speed_km_per_s": 5.7, "lifetime_ps": 18, "percent_of_heat": 2.1}, {"branch": 2, "at": "q = (1/5, 0, −1/7)", "equivalent_wavevectors": 2, "frequency_cm-1": 25, "speed_km_per_s": 3.4, "lifetime_ps": 48, "percent_of_heat": 1.9}, {"branch": 3, "at": "q = (1/5, 1/5, 0)", "equivalent_wavevectors": 4, "frequency_cm-1": 44, "speed_km_per_s": 4.3, "lifetime_ps": 19, "percent_of_heat": 1.9}], "heat_capacity_weighted_anharmonic_linewidth_percent_of_frequency": 2.0, "cubic_forces_at_classical_thermal_displacements_percent_of_harmonic": 13, "four_phonon_percent_of_heat_carrying_phonons_scattering": 7, "tunnelling_percent_of_conductivity": 6}, "ground_state": {"method": "r²SCAN", "program": "dft", "energy_above_hull_meV_per_atom": 0, "magnetic_order": "ferrimagnetic"}, "notes_on_the_results": {"notes": ["The direction of the lowest principal value lies along b.", "The conductivity would be 7% higher without four-phonon scattering, and 1% lower in the relaxation-time approximation.", "Our own correction for the longest sound waves, which phono3py's mesh samples poorly, gives 14% of the conductivity.", "The grains' walls are taken to scatter every phonon. The conductivity in grains includes 0.32 W/(m K) of tunnelling, which was calculated again with the walls' scattering added to the modes' widths. The values by axis within one grain include tunnelling.", "Tunnelling isn't calculated again for the mean values without four-phonon scattering and with one isotope of each element, but is held at 0.31 W/(m K).", "By the fitted force constants, the lowest optical mode at Γ is 51 cm⁻¹, moving the atoms mostly along a, with 92% of its kinetic energy on Gd (87% on Gd2); and the lowest mode of the waves that double the cell, at the zone-boundary point q = (1, 0, 0), is 35 cm⁻¹, with 64% of its kinetic energy on Gd (45% on Gd2 and 19% on Gd1), 20% on Mo and 16% on N (11% on N3). Under 40 cm⁻¹ the fit can be off by tens of cm⁻¹, and can hide a weak instability. A mode can be low because its atoms are heavy, so these shares needn't show which atom is held most loosely.", "A separate calculation of its harmonic spectrum, by frozen waves, found no imaginary mode at its own wavevectors.", "The remaining notes are on the crystal's structure and ground state.", "Its opposed Gd moments are equal, as in an antiferromagnet, and it counts as ferrimagnetic only because no symmetry relates their sites."]}, "run_times": {"this_property": ["Drawing of randomly displaced supercells: 2 s on 4 vCPUs (AMD EPYC).", "r²SCAN single point, 74 runs (spin-polarised): from 18 s (80 atoms, 2 k-points) to 95 s (80 atoms, 2×2×2 k-mesh) on 16 vCPUs (Intel Xeon), summing to 58 min.", "PBEsol+U single point (20 atoms, 36 k-points, spin-polarised): 14 s on 4 vCPUs (Intel Xeon).", "PBEsol+U single point (20 atoms, 144 k-points, spin-polarised): 12 s on 16 vCPUs (Intel Xeon).", "PBEsol+U relaxation (20 atoms, 36 k-points, spin-polarised, 9 steps): 22 s on 16 vCPUs (Intel Xeon).", "PBEsol+U single point with band energies, 2 runs (20 atoms, 144 k-points, spin-polarised): 19 s (bands at 42 k-points) and 30 s (bands at 90 k-points) on 16 vCPUs (Intel Xeon).", "PBEsol+U DFPT permittivity and Born charges with their ground state (20 atoms, 48 k-points, further k-points of its own for the field's response, spin-polarised): 2.0 min on 16 vCPUs (Intel Xeon).", "phono3py and FourPhonon, phonon Boltzmann transport with three-phonon scattering and randomly sampled four-phonon processes, after a fit of force constants to given forces (20 atoms, 350 three-phonon q-points): 10 min on 16 vCPUs (Intel Xeon).", "Together these used 19 vCPU-hours."]}}